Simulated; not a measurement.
{"material": "Co(0001) on ZnF₂(100) (rutile structure)", "family": "metal films on oxides and halides", "design": {"metal": "Co(0001)", "substrate": "ZnF2(100)"}, "interface": "Co(0001) on ZnF₂(100) (rutile structure)", "metal_structure": "hcp", "model": "A clean film on a clean face, at 0 K. It is strained to a common cell with at least six of its atoms to a layer, and never to a smaller one or a multiple of that, even where the two lattices match, so it usually meets the face at many different sites. The work of adhesion is the work to part them, or twice the metal's surface energy if that is less. The contact angle follows from it by the Young–Dupré equation.", "method": "r²SCAN+rVV10 with PAW at 450 eV, in the DFT code. The learned potential PET-MAD searched for the face's reconstruction and the film's placing, and DFT relaxed the lowest that it found, with the ceramic's lower half held and the film's outer layers rigid. There is no dipole correction. Each material's crystal and surface energy, and an insulator's band edges, were calculated once beforehand, and aren't among this design's timed runs.", "check_against_measurements": {"summary": "The work of adhesion was compared with published wetting, mostly read at second hand (Harding 1970, Ogino 1973, Li 1992, Gladkikh 2015, and others). Nearly all is of liquid drops, whose works were divided by 0.78, the median ratio of the liquids' measured tensions to the calculated surface energies. On 46 pairs, changes were 0.73 J/m² off, against 0.84 for predicting none, but changes of substrate alone were no better than predicting none, and Fe, Co and Ni on silica came out about 1 J/m² too low. So the least change is supported only for a change of metal. A single contact angle, fitted to all pairs, does better, at 0.60. Pairs that reacted in the laboratory were left out, though some are allowed here, such as Ti on MgO. The angle was not scored, and the height and the barrier are unchecked. Three pairs that were found later, on Y₂O₃ and BaTiO₃, were missed by 0.4 to 0.6 J/m², and leave those figures nearly as they are. Only 16 of the listed crystals were compared, so the rest are unchecked, as are films of Sb, Bi and compounds.", "properties": {"work of adhesion": {"bar": "missed, with an error in a change of 0.73 J/m² where at most 0.45 was allowed, and 73% of signs right where 80% were needed", "least_change_taken_as_resolved": "0.8 J/m²"}}, "failed": {"a work of adhesion's change between two substrates": "an error in a change of 0.68 J/m², against a bar of 0.45 and 0.60 for predicting no change"}}, "warnings": ["The pair was screened for reactions by a potential with no spin, which can miss this metal's."], "caution": "Some of these results are doubtful; see the notes after them.", "work_of_adhesion_J_per_m2": 0.78, "work_to_part_J_per_m2": 0.78, "work_to_part_before_sides_relax_J_per_m2": 2.78, "work_to_part_by_PET_MAD_J_per_m2": 0.67, "given_back_as_sides_relax_J_per_m2": {"film": 0.12, "ceramic": 1.89}, "contact_angle_degrees": 134, "metal_surface_energy_J_per_m2": 2.55, "ceramic_surface_energy_mean_of_both_faces_J_per_m2": 0.8, "first_layer_above_highest_ceramic_atom_angstrom": 1.53, "first_layer_to_nearest_ceramic_atom": {"Co–F": {"least_angstrom": 1.98, "mean_angstrom": 2.32, "film_atoms": 17, "film_atoms_near_the_least": 12, "near_means_within_angstrom": 0.35}, "Co–Zn": {"least_angstrom": 2.46, "mean_angstrom": 2.8, "film_atoms": 17, "film_atoms_near_the_least": 11, "near_means_within_angstrom": 0.35}}, "in_the_top_angstrom_of_a_cell_of_the_bare_face": "1 F and 1 Zn", "area_angstrom2": 87.6, "film_principal_strains": [0.0282, -0.0471], "angle_as_laid_between_film_shortest_in_plane_bond_and_face_shortest_repeat_degrees": 20.6, "k_mesh": [4, 2, 1], "electron_barrier_with_HSE06_edges_eV": 2.01, "ceramic_HSE06_gap_on_its_mesh_eV": 6.19, "barrier_range_over_the_middle_atoms_eV": 0.27, "barrier_definition": "The bulk's HSE06 conduction edge, lined up on the electrostatic potential at the slab's middle atoms, less the slab's r²SCAN+rVV10 Fermi level. The range is the span of those atoms' line-ups. That span is between single sites of a thin, relaxed slab, and isn't the mean's error. In 173 test designs the innermost atoms alone moved the mean by at most about 0.25 eV.", "bulk_HSE06_and_r2SCAN_edges_seconds_on_16_CPUs": 20, "crystals": ["ZnF₂ is indexed in P42/mnm, with a = 4.683 Å, c = 3.118 Å, as DFT relaxed it. It started from the Crystallography Open Database's entry 2103615, which PET-MAD relaxed first."], "structure_relaxed_by_PET_MAD": {"cell_angstrom": [[0.0, 6.237, 0.0], [-14.049, 0.0, 0.0], [0.0, 0.0, 27.266]], "elements": ["F", "F", "F", "F", "F", "F", "Zn", "Zn", "Zn", "Zn", "Zn", "Zn", "F", "F", "F", "F", "F", "F", "F", "F", "F", "F", "F", "F", "Zn", "Zn", "Zn", "Zn", "Zn", "Zn", "F", "F", "F", "F", "F", "F", "F", "F", "F", "F", "F", "F", "Zn", "Zn", "Zn", "Zn", "Zn", "Zn", "F", "F", "F", "F", "F", "F", "F", "F", "F", "F", "F", "F", "Zn", "Zn", "Zn", "Zn", "Zn", "Zn", "F", "F", "F", "F", "F", "F", "Co", "Co", "Co", "Co", "Co", "Co", "Co", "Co", "Co", "Co", "Co", "Co", "Co", "Co", "Co", "Co", "Co", "Co", "Co", "Co", "Co", "Co", "Co", "Co", "Co", "Co", "Co", "Co", "Co", "Co", "Co", "Co", "Co", "Co", "Co", "Co", "Co", "Co", "Co", "Co", "Co", "Co", "Co", "Co", "Co", "Co", "Co", "Co", "Co", "Co", "Co", "Co", "Co", "Co", "Co", "Co", "Co", "Co", "Co", "Co", "Co", "Co", "Co", "Co", "Co", "Co", "Co", "Co"], "positions_angstrom": [[-2.964, 6.233, 5.5], [-7.647, 6.233, 5.5], [-12.33, 6.233, 5.5], [-2.964, 3.115, 5.5], [-7.647, 3.115, 5.5], [-12.33, 3.115, 5.5], [-2.39, 1.556, 6.48], [-7.073, 1.556, 6.48], [-11.756, 1.556, 6.48], [-2.39, 4.674, 6.48], [-7.073, 4.674, 6.48], [-11.756, 4.674, 6.48], [-1.305, 6.236, 7.346], [-5.988, 6.236, 7.346], [-10.671, 6.236, 7.346], [-1.305, 3.117, 7.346], [-5.988, 3.117, 7.346], [-10.671, 3.117, 7.346], [-3.711, 1.558, 7.964], [-8.394, 1.558, 7.964], [-13.077, 1.558, 7.964], [-3.711, 4.677, 7.964], [-8.394, 4.677, 7.964], [-13.077, 4.677, 7.964], [-0.002, 6.236, 8.852], [-4.685, 6.236, 8.852], [-9.368, 6.236, 8.852], [-0.002, 3.118, 8.852], [-4.685, 3.118, 8.852], [-9.368, 3.118, 8.852], [-0.923, 1.559, 9.776], [-5.606, 1.559, 9.776], [-10.289, 1.559, 9.776], [-0.923, 4.678, 9.776], [-5.606, 4.678, 9.776], [-10.289, 4.678, 9.776], [-3.294, 0.046, 10.353], [-7.963, -0.008, 10.342], [-12.662, 0.023, 10.343], [-3.294, 3.107, 10.354], [-7.977, 3.105, 10.342], [-12.647, 3.089, 10.34], [-2.298, 1.591, 11.259], [-7.009, 1.551, 11.198], [-11.665, 1.546, 11.239], [-2.368, 4.719, 11.165], [-7.023, 4.661, 11.201], [-11.741, 4.67, 11.169], [-1.372, 6.232, 12.126], [-6.112, 6.219, 12.173], [-10.727, 6.158, 12.076], [-1.42, 3.239, 12.134], [-6.061, 3.106, 12.107], [-10.783, 3.159, 12.162], [-3.862, 1.528, 12.68], [-8.488, 1.536, 12.659], [-13.189, 1.598, 12.664], [-3.902, 4.677, 12.627], [-8.537, 4.644, 12.633], [-13.25, 4.702, 12.622], [0.03, 6.286, 13.616], [-4.733, 6.213, 13.618], [-9.339, 6.217, 13.585], [-0.02, 3.131, 13.623], [-4.674, 3.108, 13.598], [-9.383, 3.075, 13.596], [-1.562, 1.688, 14.028], [-6.292, 1.633, 14.256], [-10.846, 1.416, 14.016], [-2.328, 5.48, 14.51], [-6.434, 4.556, 14.252], [-11.426, 4.766, 14.458], [-15.852, 8.182, 15.879], [-14.972, 5.975, 15.919], [-14.198, 10.016, 15.968], [-18.271, 8.574, 15.967], [-17.579, 6.37, 15.872], [-16.695, 10.353, 15.909], [-20.919, 8.865, 15.935], [-19.982, 6.767, 15.922], [-19.176, 10.75, 15.823], [-23.273, 9.283, 15.998], [-22.525, 7.081, 15.932], [-21.662, 11.123, 15.835], [-25.818, 9.65, 15.939], [-24.95, 7.487, 15.892], [-24.061, 5.239, 15.844], [-27.431, 7.843, 15.906], [-26.67, 5.632, 15.844], [-16.963, 9.021, 17.786], [-16.179, 6.809, 17.816], [-15.366, 10.855, 17.847], [-19.496, 9.375, 17.81], [-18.638, 7.157, 17.796], [-17.878, 11.182, 17.772], [-21.911, 9.763, 17.812], [-21.162, 7.545, 17.845], [-20.299, 5.363, 17.777], [-24.458, 10.115, 17.847], [-23.633, 7.886, 17.842], [-22.804, 5.672, 17.732], [-26.907, 10.485, 17.848], [-26.09, 8.282, 17.779], [-25.269, 6.076, 17.784], [-14.527, 8.628, 17.821], [-27.741, 6.425, 17.747], [-15.88, 8.171, 19.762], [-15.054, 5.97, 19.762], [-14.227, 10.006, 19.762], [-18.359, 8.538, 19.762], [-17.533, 6.337, 19.762], [-16.707, 10.372, 19.762], [-20.839, 8.905, 19.762], [-20.012, 6.704, 19.762], [-19.186, 10.739, 19.762], [-23.318, 9.272, 19.762], [-22.491, 7.071, 19.762], [-21.665, 11.106, 19.762], [-25.797, 9.639, 19.762], [-24.97, 7.438, 19.762], [-24.144, 5.236, 19.762], [-27.45, 7.804, 19.762], [-26.623, 5.603, 19.762], [-16.982, 9.027, 21.766], [-16.156, 6.826, 21.766], [-15.329, 10.862, 21.766], [-19.461, 9.394, 21.766], [-18.635, 7.193, 21.766], [-17.808, 11.229, 21.766], [-21.94, 9.761, 21.766], [-21.114, 7.56, 21.766], [-20.288, 5.359, 21.766], [-24.42, 10.128, 21.766], [-23.593, 7.927, 21.766], [-22.767, 5.726, 21.766], [-26.899, 10.495, 21.766], [-26.072, 8.294, 21.766], [-25.246, 6.092, 21.766], [-14.503, 8.66, 21.766], [-27.725, 6.459, 21.766]]}, "structure_relaxed_by_DFT": {"cell_angstrom": [[0.0, 6.237, 0.0], [-14.049, 0.0, 0.0], [0.0, 0.0, 27.266]], "elements": ["F", "F", "F", "F", "F", "F", "Zn", "Zn", "Zn", "Zn", "Zn", "Zn", "F", "F", "F", "F", "F", "F", "F", "F", "F", "F", "F", "F", "Zn", "Zn", "Zn", "Zn", "Zn", "Zn", "F", "F", "F", "F", "F", "F", "F", "F", "F", "F", "F", "F", "Zn", "Zn", "Zn", "Zn", "Zn", "Zn", "F", "F", "F", "F", "F", "F", "F", "F", "F", "F", "F", "F", "Zn", "Zn", "Zn", "Zn", "Zn", "Zn", "F", "F", "F", "F", "F", "F", "Co", "Co", "Co", "Co", "Co", "Co", "Co", "Co", "Co", "Co", "Co", "Co", "Co", "Co", "Co", "Co", "Co", "Co", "Co", "Co", "Co", "Co", "Co", "Co", "Co", "Co", "Co", "Co", "Co", "Co", "Co", "Co", "Co", "Co", "Co", "Co", "Co", "Co", "Co", "Co", "Co", "Co", "Co", "Co", "Co", "Co", "Co", "Co", "Co", "Co", "Co", "Co", "Co", "Co", "Co", "Co", "Co", "Co", "Co", "Co", "Co", "Co", "Co", "Co", "Co", "Co", "Co", "Co"], "positions_angstrom": [[-2.964, 6.233, 5.5], [-7.647, 6.233, 5.5], [-12.33, 6.233, 5.5], [-2.964, 3.115, 5.5], [-7.647, 3.115, 5.5], [-12.33, 3.115, 5.5], [-2.39, 1.556, 6.48], [-7.073, 1.556, 6.48], [-11.756, 1.556, 6.48], [-2.39, 4.674, 6.48], [-7.073, 4.674, 6.48], [-11.756, 4.674, 6.48], [-1.305, 6.236, 7.346], [-5.988, 6.236, 7.346], [-10.671, 6.236, 7.346], [-1.305, 3.117, 7.346], [-5.988, 3.117, 7.346], [-10.671, 3.117, 7.346], [-3.711, 1.558, 7.964], [-8.394, 1.558, 7.964], [-13.077, 1.558, 7.964], [-3.711, 4.677, 7.964], [-8.394, 4.677, 7.964], [-13.077, 4.677, 7.964], [-0.002, 6.236, 8.852], [-4.685, 6.236, 8.852], [-9.368, 6.236, 8.852], [-0.002, 3.118, 8.852], [-4.685, 3.118, 8.852], [-9.368, 3.118, 8.852], [-0.923, 1.559, 9.776], [-5.606, 1.559, 9.776], [-10.289, 1.559, 9.776], [-0.923, 4.678, 9.776], [-5.606, 4.678, 9.776], [-10.289, 4.678, 9.776], [-3.288, 0.04, 10.302], [-7.959, 0.02, 10.295], [-12.632, 0.034, 10.292], [-3.263, 3.108, 10.279], [-7.943, 3.124, 10.297], [-12.642, 3.097, 10.292], [-2.286, 1.586, 11.244], [-7.02, 1.58, 11.226], [-11.657, 1.571, 11.254], [-2.388, 4.703, 11.165], [-7.025, 4.69, 11.205], [-11.759, 4.685, 11.18], [-1.36, 6.206, 12.022], [-6.033, 6.251, 12.019], [-10.767, 6.184, 12.11], [-1.435, 3.222, 12.114], [-6.106, 3.145, 12.177], [-10.706, 3.194, 12.025], [-3.83, 1.594, 12.585], [-8.509, 1.581, 12.632], [-13.165, 1.584, 12.619], [-3.929, 4.658, 12.557], [-8.499, 4.731, 12.605], [-13.282, 4.678, 12.562], [-0.009, 6.269, 13.573], [-4.651, 6.27, 13.49], [-9.396, 6.296, 13.601], [-0.029, 3.103, 13.591], [-4.656, 3.09, 13.632], [-9.37, 3.182, 13.564], [-1.464, 1.548, 13.952], [-6.333, 1.435, 14.16], [-10.804, 1.653, 14.002], [-2.268, 5.272, 14.363], [-6.307, 4.95, 14.286], [-11.404, 4.508, 14.293], [-15.815, 7.978, 15.894], [-15.021, 5.686, 15.919], [-14.169, 9.776, 16.007], [-18.278, 8.306, 15.986], [-17.48, 6.122, 15.839], [-16.707, 10.131, 15.856], [-20.845, 8.634, 15.893], [-19.964, 6.479, 15.801], [-19.165, 10.452, 15.871], [-23.236, 9.037, 16.058], [-22.536, 6.803, 16.012], [-21.728, 10.836, 15.735], [-25.804, 9.446, 15.946], [-24.922, 7.279, 15.915], [-24.108, 4.997, 15.74], [-27.419, 7.582, 15.955], [-26.657, 5.41, 15.715], [-17.021, 8.747, 17.924], [-16.211, 6.565, 17.845], [-15.41, 10.578, 17.898], [-19.522, 9.13, 17.885], [-18.702, 6.893, 17.875], [-17.867, 10.955, 17.819], [-21.952, 9.5, 17.913], [-21.158, 7.285, 17.858], [-20.358, 5.092, 17.826], [-24.477, 9.862, 17.883], [-23.658, 7.641, 17.94], [-22.828, 5.422, 17.884], [-26.934, 10.239, 17.888], [-26.115, 8.021, 17.896], [-25.302, 5.826, 17.771], [-14.567, 8.383, 17.908], [-27.778, 6.174, 17.899], [-15.849, 7.977, 19.935], [-15.023, 5.776, 19.935], [-14.196, 9.812, 19.935], [-18.328, 8.344, 19.935], [-17.502, 6.143, 19.935], [-16.676, 10.178, 19.935], [-20.808, 8.711, 19.935], [-19.981, 6.51, 19.935], [-19.155, 10.545, 19.935], [-23.287, 9.078, 19.935], [-22.46, 6.877, 19.935], [-21.634, 10.912, 19.935], [-25.766, 9.445, 19.935], [-24.94, 7.244, 19.935], [-24.113, 5.042, 19.935], [-27.419, 7.61, 19.935], [-26.592, 5.409, 19.935], [-16.951, 8.833, 21.938], [-16.125, 6.632, 21.938], [-15.298, 10.668, 21.938], [-19.43, 9.2, 21.938], [-18.604, 6.999, 21.938], [-17.778, 11.034, 21.938], [-21.909, 9.567, 21.938], [-21.083, 7.366, 21.938], [-20.257, 5.165, 21.938], [-24.389, 9.934, 21.938], [-23.562, 7.733, 21.938], [-22.736, 5.532, 21.938], [-26.868, 10.301, 21.938], [-26.041, 8.1, 21.938], [-25.215, 5.898, 21.938], [-14.472, 8.466, 21.938], [-27.694, 6.265, 21.938]]}, "notes_on_the_results": {"warnings": ["This interface has reacted: the film has pulled 2 F out of place, breaking each one's shortest bond to the ceramic. So these works are not those of an intact interface."]}, "run_times": ["search of a film's placings with PET-MAD (140 atoms): 264 s on 16 vCPUs (AMD EPYC).", "r²SCAN+rVV10 relaxation of a slab (140 atoms): 2,314 s on 60 vCPUs (Intel Xeon).", "r²SCAN+rVV10 relaxation of a slab, 5 runs (68 to 72 atoms): 48 to 920 s each on 16 vCPUs (AMD EPYC, Intel Xeon).", "r²SCAN+rVV10 levels of a slab (140 atoms): 154 s on 60 vCPUs (AMD EPYC)."]}